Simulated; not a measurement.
{"formula": "AlGeSe", "space_group": "R-3m", "property": "refractive index and optical absorption", "method": {"name": "r²SCAN+rVV10 by independent particles, moved to HSE06's gap, without excitons, local fields, phonons or spin–orbit coupling", "program": "dft", "known_error": "In our tests on 54 crystals with direct gaps over 1.2 eV, it missed the refractive index measured below the gap by 3% on average, while Abbe numbers were about a quarter too high, and absorption near the edge was often only half the measured."}, "notes": ["Local fields would lower the index and the absorption most for light polarised perpendicular to its layers. In our tests on four layered semiconductors, that index less the one within the layers was 0.2 to 0.6 too high, so a large birefringence may be half the real one, and a small one many times too small or of the wrong sign.", "The onsets share the error of HSE06's gap. In our tests on 150 semiconductors to which it gave 1 to 4 eV, HSE06 missed the measured gap by 0.3 eV on average, and was up to about 1 eV too narrow in ionic ones.", "Coordinates of k are in the reciprocal axes of the conventional cell."], "caution": "Some of these results are doubtful; see the notes after them.", "structure": {"cell": {"a": 3.859, "c": 33.795}, "sites": [["Al", "6c", 0, 0, 0.2522], ["Ge", "6c", 0, 0, 0.18], ["Se", "6c", 0, 0, 0.3827]], "relaxed_in": "r²SCAN+rVV10", "starting_structure": "a calculated one, made by putting other elements into a structure from the Materials Project or the Crystallography Open Database and relaxing it with the learned potential PET-OMat"}, "values": {"refractive_index_at_long_wavelengths": 2.83, "electronic_permittivity": 8.02, "refractive_index_at_589_nm": 3.16, "refractive_index_at_589_nm_by_polarisation": {"across c": 3.19, "along c": 3.1}, "birefringence_at_long_wavelengths": 0.105, "birefringence_at_589_nm": 0.094, "abbe_number": null, "onset_of_direct_absorption_at_1_per_μm_eV": 1.86, "onset_above_band_gap_eV": 0.49, "onset_of_direct_absorption_at_10_per_μm_eV": 2.86, "direct_absorption_at_589_nm_per_μm": 1.4, "efficiency_of_an_ideal_solar_cell_0.5_μm_thick_by_direct_absorption_percent": 19.2}, "ground_state": {"method": "r²SCAN+rVV10", "program": "dft", "energy_above_hull_meV_per_atom": 12, "magnetic_order": "none"}, "notes_on_the_results": {"notes": ["Every transition is moved up by 0.24 eV, which makes the least direct gap 1.45 eV, as in HSE06. The band gap in HSE06 is 1.38 eV, and without phonons nothing is absorbed between the two.", "The transition across r²SCAN+rVV10's least direct gap, at the zone-boundary point k = (0, 0, 1.5), is allowed: its Kane energy 2|p|²/m is 1.59 eV, as a mean over polarisations (2.4 across c and 0.00 along c). That is summed over the 2 transitions within about 0.03 eV of the lowest.", "Direct absorption that is under 1 per μm, but can still matter in a thick piece, begins at the least direct gap of 1.45 eV.", "Some polarisation reaches 1 per μm at 1.83 eV, and at 2.52 eV all of them do, a spread of 0.69 eV. By axis, it is first reached at 2.52 eV across c and 1.83 eV along c.", "Up to 8 eV, the mean ε₂, smoothed, has a peak of 16 at 4.9 eV.", "Light of 589 nm lies above the direct gap, so the index there is the real part of a complex one, which we haven't tested and which can change fast with the wavelength. The mean index rises by 0.3955 from 656 to 486 nm, for an Abbe number of 5.5, which doesn't count, since the crystal absorbs at or near those wavelengths.", "Sunlight (AM1.5G) offers 33.8 mA/cm² above the band gap of 1.38 eV, of which a film 500 nm thick on a mirror, with no reflection at its front, absorbs 19.6 by direct transitions. With only the radiative loss of a perfect absorber with that gap, a film's efficiency would be 19.2%.", "Spin–orbit coupling, which is left out, narrows the band gap by 0.10 eV, and may move the onsets by as much.", "The remaining notes are on the crystal's structure and ground state.", "At its size, the gap in r²SCAN+rVV10 is typically 20 to 40% too narrow, by our tests, and can be under half the real one."]}, "run_times": {"this_property": ["HSE06 single point with band energies (6 atoms, 98 k-points, bands at 4 k-points): 19 s on 16 vCPUs (AMD EPYC).", "r²SCAN+rVV10 single point with independent-particle optics, 2 runs (6 atoms, 98 k-points): 10 s (1 k-point for the optics, 10 empty bands) and 2.3 min (28 empty bands) on 4 vCPUs (AMD EPYC).", "Together these used 15 vCPU-minutes."]}}